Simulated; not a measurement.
{"formula": "EuPd2", "space_group": "Fd-3m", "property": "optical response and colour of a metal", "method": {"name": "r²SCAN", "program": "dft", "known_error": "In our tests on 21 metals, its reflectance near 633 nm missed the measured one by 4 percentage points in the median, but by 19 to 28 in copper, TiN and AuAl₂, and in an earlier test by 38 in VN."}, "notes": ["The spectrum is that of independent particles, without local fields or spin–orbit coupling. The free electrons' damping isn't calculated, but taken as 0.1 eV. The transitions between bands are smeared by 0.1 eV, and their lifetimes, which would smooth peaks and dips, are left out.", "A reflectance is a flat surface's at normal incidence, and the colour is that of its mirror reflection in daylight. They and ε are means over polarisations. The film is free-standing and has that mean ε, and the sunlight is AM1.5G. The sphere is far smaller than the wavelength, and a value for a range is a mean over photon energy. The dip is the lowest clear local minimum from 390 to 750 nm, and its place is only rough.", "These are the figures of the magnetic order that is given, and can change much with that order. The plasma energy and colour can be far off if the moments are false. r²SCAN misplaces the f levels of Eu, so the transitions from or to them are unreliable.", "The lowest plasmon is taken as the first energy at which ε₁ rises through zero with an ε₂ under 2, or under 5 if that zero is sharp. The strongest peak of energy loss can lie far higher. Over 8 eV ε₁ often grazes zero, so the plasmon can be many eV wide, and another zero could have counted. Its energy hasn't been tested against measurement.", "The remaining notes are on the crystal's structure and ground state.", "r²SCAN puts Eu's filled 4f levels too high, which narrows the gap of a compound of divalent Eu or closes it, and its volume can be 5% too small.", "r²SCAN can choose the wrong magnetic order in a metal."], "values": {"unscreened_plasma_energy_of_free_electrons_eV": 2.67, "lowest_plasmon_eV": 8.46, "interband_onset_eV": null, "reflectance_percent": {"450 nm": 55, "550 nm": 57, "633 nm": 55, "650 nm": 56}, "permittivity_at_633_nm": {"ε1": 0.11, "ε2": 21}, "dip_in_reflectance": {"wavelength_nm": 600, "reflectance_percent": 53}, "interband_ε2": {"0.5 eV": 35, "0.75 eV": 32, "1 eV": 32, "1.25 eV": 25, "1.5 eV": 30, "2 eV": 21, "3 eV": 11, "5 eV": 6.5}, "colour_CIELAB": {"L*": 80, "a*": -4, "b*": 1, "C*": 4}, "sunlight_absorbed_by_an_opaque_piece_percent": 44, "daylight_through_a_10_nm_film_percent": 21, "absorption_of_a_small_sphere_in_water_um2_per_um3": {"400 to 700 nm": 17, "700 to 1350 nm": 4.4}, "mean_interband_ε2_from_800_to_2500_nm": 30}, "structure": {"origin_choice": 2, "cell": {"a": 7.762}, "sites": [["Eu", "8a", 0.125, 0.125, 0.125], ["Pd", "16d", 0.5, 0.5, 0.5]], "relaxed_in": "r²SCAN", "starting_structure": "a calculated one from the Materials Project"}, "ground_state": {"method": "r²SCAN", "program": "dft", "energy_above_hull_meV_per_atom": 0, "magnetic_order": "ferromagnetic"}, "notes_on_the_results": {"notes": ["The mean ε₁ first rises through zero at 0.51 eV, but with an ε₂ of 41 that is too damped to count as a plasmon. The lowest zero that is sharp, or has little loss, is the plasmon at 8.46 eV.", "The mean ε₂ of the transitions between bands is already over 1 at 0.3 eV, the lowest energy that is looked at, so no onset is given. A clear window, in which it stays under 1 just above the plasmon, is looked for only where the plasmon lies under 5 eV.", "The absorption of a small sphere of it in water has no strong, clear peak between 0.5 and 5 eV, but rises to 75 μm² per μm³ by 5 eV. The sphere's plasmon needs ε₁ near −3.5 and a small ε₂."]}, "run_times": {"this_property": ["r²SCAN single point with independent-particle optics (6 atoms, 9×9×9 k-mesh, 79 empty bands, spin-polarised): 11 min on 4 vCPUs (AMD EPYC)."]}}